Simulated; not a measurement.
{"formula": "In2SnTe", "space_group": "I-42d", "property": "lattice thermal conductivity", "of": {"temperature_K": 300}, "method": {"name": "the phonons' Boltzmann equation with three-phonon, four-phonon and isotope scattering, and wave-like tunnelling between branches, on forces from r²SCAN+rVV10", "program": "The DFT code, phono3py 4.13 and FourPhonon 1.3, with our own scripts for the force constants", "known_error": "In our test of r²SCAN near 300 K on 44 crystals that are bonded in three dimensions, it lay typically 13% above single crystals' measured values and 50% above polycrystals', and one in ten was off by a factor of 2."}, "notes": ["The crystal is taken as perfectly ordered, and any mixing of its elements on one kind of site, as in a solid solution, would usually lower the conductivity, and greatly if their masses differ widely.", "The conductivity is a mean over directions, for the perfect lattice as it is at 0 K, whether or not that survives to this temperature.", "The force constants were fitted to the forces in 140 randomly displaced supercells, without the long-range forces of Born charges, for which the crystal's gap in r²SCAN+rVV10 is too narrow.", "The strongest bonds set the cubic forces' share, which says little of a loosely held atom.", "The carriers' medians are weighted by the heat that each mode carries, and that of the free path needn't be the product of the other two. These medians follow whichever modes still carry the heat, so more scattering can raise them.", "Branches are counted from the lowest at each wavevector.", "The phonons' mesh has 1,210 wavevectors, and a listed mode's share of the heat is that of all its equivalent wavevectors together. The modes nearest Γ also stand for the longer waves that the mesh misses, so their shares, and those of the lowest frequencies, depend on the mesh. The four-phonon rates are sampled at random, so the lifetime and share of a mode that is scattered mostly that way can be far off.", "Tunnelling between branches is in the conductivity, and is left out of the shares of the heat and of the medians.", "The grains' walls are taken to scatter every phonon. The values by axis within one grain have the bulk crystal's tunnelling.", "Wavevectors q are in the reciprocal axes of the conventional cell.", "The values leave out spin–orbit coupling.", "The remaining notes are on the crystal's structure and ground state.", "With spin–orbit coupling a gap in r²SCAN+rVV10 is usually too narrow, so it needn't be nearer the real one than the gap without."], "caution": "Some of these results are doubtful; see the notes after them.", "structure": {"cell": {"a": 6.566, "c": 13.315}, "sites": [["In", "8d", 0.2298, 0.25, 0.125], ["Sn", "4a", 0, 0, 0], ["Te", "4b", 0, 0, 0.5]], "relaxed_in": "r²SCAN+rVV10", "starting_structure": "a calculated one from the Alexandria database"}, "values": {"conductivity_W_per_m_K": 4.0, "conductivity_by_axis_W_per_m_K": {"a": 4.1, "b": 4.1, "c": 3.7}, "isotopically_pure_conductivity_W_per_m_K": 4.0, "conductivity_in_100_nm_grains_W_per_m_K": 2.0, "conductivity_by_axis_within_one_100_nm_grain_W_per_m_K": {"a": 2.1, "b": 2.1, "c": 1.8}, "frequency_below_which_heat_is_carried_in_100_nm_grains_cm-1": {"50%": 36, "90%": 86}, "percent_of_heat_by_the_lowest_three_branches_in_100_nm_grains": 49, "lattice_thermal_diffusivity_mm2_per_s": 3.5, "isochoric_heat_capacity_MJ_per_m3_K": 1.12, "heat_carriers": {"median_free_path_nm": 100, "median_speed_km_per_s": 1.7, "median_lifetime_ps": 62, "percent_of_heat_capacity_that_carries_half_the_heat": 0.88}, "frequency_below_which_heat_is_carried_cm-1": {"50%": 23, "90%": 65}, "percent_of_heat_by_frequency_cm-1": {"0 to 10": 12, "10 to 20": 27, "20 to 30": 25, "30 to 40": 11, "40 to 50": 9, "50 to 60": 4, "60 to 70": 3, "70 to 80": 2, "80 to 90": 2, "over 90": 5}, "percent_of_heat_by_branch": {"1": 27, "2": 22, "3": 22, "4": 3, "5": 2, "6": 4, "7 to 24": 21}, "modes_that_carry_the_most_heat": [{"branch": 3, "at": "q = (1/11, 0, 0)", "equivalent_wavevectors": 4, "frequency_cm-1": 14, "speed_km_per_s": 3.1, "lifetime_ps": 280, "percent_of_heat": 5.9}, {"branch": 3, "at": "q = (0, 0, 1/5)", "equivalent_wavevectors": 2, "frequency_cm-1": 16, "speed_km_per_s": 3.1, "lifetime_ps": 280, "percent_of_heat": 3.3}, {"branch": 2, "at": "q = (1/11, 0, 0)", "equivalent_wavevectors": 4, "frequency_cm-1": 9, "speed_km_per_s": 1.9, "lifetime_ps": 380, "percent_of_heat": 3.0}, {"branch": 3, "at": "q = (1/11, 0, 1/5)", "equivalent_wavevectors": 8, "frequency_cm-1": 23, "speed_km_per_s": 3.3, "lifetime_ps": 72, "percent_of_heat": 3.0}, {"branch": 3, "at": "q = (1/11, 1/11, 0)", "equivalent_wavevectors": 4, "frequency_cm-1": 22, "speed_km_per_s": 3.3, "lifetime_ps": 140, "percent_of_heat": 2.9}, {"branch": 1, "at": "q = (1/11, 0, 0)", "equivalent_wavevectors": 4, "frequency_cm-1": 9, "speed_km_per_s": 1.9, "lifetime_ps": 340, "percent_of_heat": 2.7}, {"branch": 1, "at": "q = (1/11, 0, 1/5)", "equivalent_wavevectors": 8, "frequency_cm-1": 9, "speed_km_per_s": 1.4, "lifetime_ps": 360, "percent_of_heat": 2.6}, {"branch": 2, "at": "q = (1/11, 0, 1/5)", "equivalent_wavevectors": 8, "frequency_cm-1": 13, "speed_km_per_s": 1.9, "lifetime_ps": 160, "percent_of_heat": 2.4}], "heat_capacity_weighted_anharmonic_linewidth_percent_of_frequency": 2.0, "cubic_forces_at_classical_thermal_displacements_percent_of_harmonic": 21, "four_phonon_percent_of_heat_carrying_phonons_scattering": 22, "tunnelling_percent_of_conductivity": 2}, "ground_state": {"method": "r²SCAN+rVV10", "program": "dft", "energy_above_hull_meV_per_atom": 21, "magnetic_order": "none"}, "notes_on_the_results": {"notes": ["The conductivity would be 33% higher without four-phonon scattering, and unchanged in the relaxation-time approximation.", "Our own correction for the longest sound waves, which phono3py's mesh samples poorly, gives 13% of the conductivity.", "Tunnelling isn't calculated again for the mean values without four-phonon scattering, with one isotope of each element and in grains, but is held at 0.10 W/(m K).", "By the fitted force constants, the lowest optical mode at Γ is 33 cm⁻¹, moving the atoms mostly perpendicular to c, with 58% of its kinetic energy on In, 21% on Sn and 21% on Te; and the lowest mode of the waves that double the cell, at q = (1/2, 1/2, 0), is 25 cm⁻¹, moving the atoms mostly perpendicular to c, with 52% of its kinetic energy on In, 26% on Te and 22% on Sn. Under 40 cm⁻¹ the fit can be off by tens of cm⁻¹, and can hide a weak instability.", "A separate calculation of its harmonic spectrum, by frozen waves, found no imaginary mode at its own wavevectors.", "The remaining notes are on the crystal's structure and ground state.", "In r²SCAN+rVV10, a gap as narrow as this crystal's is often half the real one, or less."]}, "run_times": {"this_property": ["Drawing of randomly displaced supercells: 1 s on 4 vCPUs (AMD EPYC).", "r²SCAN+rVV10 single point, 96 runs: from 20 s (24 atoms, 18 k-points) to 7.5 min (40 atoms, 18 k-points) on 4 vCPUs, summing to 1.8 h.", "r²SCAN+rVV10 single point, 38 runs: from 9 s (24 atoms, 16 k-points) to 1.9 min (40 atoms, 60 k-points) on 16 vCPUs, summing to 17 min.", "r²SCAN+rVV10 single point, 10 runs: from 3 s (40 atoms, 12 k-points) to 4 s (40 atoms, 18 k-points) on one H100 GPU, summing to 34 s.", "phono3py and FourPhonon, phonon Boltzmann transport with three-phonon scattering and randomly sampled four-phonon processes, after a fit of force constants to given forces (8 atoms, 1,210 three-phonon q-points): 3.2 min on 16 vCPUs (Intel Xeon).", "Together these used 13 vCPU-hours and 34 s of an H100."]}}